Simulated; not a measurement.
{"material": "Ta₅Si₃ on GaAs(001)", "family": "metallic compounds on III–V and II–VI semiconductors", "design": {"semiconductor": "GaAs", "face": "(001)", "contact": "Ta5Si3"}, "name": "Ta₅Si₃ on GaAs(001)", "semiconductor": "GaAs", "semiconductor_face": "(001)", "contact": "Ta5Si3", "contact_structure": "relaxed from COD 1528331", "contact_space_group": "I4/mcm", "spin": "none, so any magnetic order is left out", "terminating_element": null, "segregated_element": null, "method": "Periodic cells of alternating semiconductor and contact, each with two interfaces and its own orientation of the contact, which takes the strain. The learned potential PET-MAD chose each cell's endings and arrangement. Our DFT code then relaxed all but the semiconductor's middle in r²SCAN (PAW, 480 eV). A barrier joins r²SCAN's Fermi level to the bulk's HSE06 band edges through the electrostatic potential in that middle, with spin–orbit coupling in the valence edge. It and the interface energy are means of the cell's two interfaces. The interface energy is against the bulk semiconductor and the strained contact, whose strain energy is the learned potential's, at the chemical potentials given, and against the pure element for any added atoms. A relaxation has settled once its forces are under 0.12 eV/Å and the next step promises under 0.03 eV, or once they are under 0.35 eV/Å and two steps have gained under 0.03 eV.", "check_against_measurements": {"summary": "This method failed its comparison with measurements on such contacts. Against 47 published barriers of cleanly laid contacts on III–V crystals, nearly all pure metals and two on an antimony-covered face, it was 0.30 eV off (root mean square), and 0.19 eV too low on average. The difference between two contacts on one crystal was 0.22 eV off, which is worse than the 0.17 eV of predicting none, though the difference between two semiconductors under one metal did beat that. These compounds, the ordered alloys and interface energies are unchecked. So these values are this method's, and aren't known to be a real contact's.", "properties": {}}, "notes": ["with one cell, the barrier is that of the arrangement found, and another search could give a different one", "arsenic's chemical potential is against its layers as r²SCAN relaxed them, which lie much further apart than in grey arsenic", "every interface is clean and at 0 K; the search lets the outer 3 to 4 Å of each crystal mix, which for a reactive metal can take up most or all of the contact, as that may be only 11 Å thick", "the search is short and can miss the lowest arrangement, and the barriers have no image lowering or band bending", "the k-mesh is shifted to leave out the zone's centre, so states at a band's very edge aren't sampled; a negative barrier means that the Fermi level lies in the band, and its size is rough", "VASP supplied the band edges' small steps from the k-mesh to the true extrema, and the spin–orbit shift"], "caution": "Some of these results are doubtful; see the notes after them.", "electron_barrier_eV": 0.25, "hole_barrier_eV": 0.98, "hse06_band_gap_eV": 1.23, "interface_energy_J_per_m2": 1.36, "values_are": "means over the cells", "cells_without_a_result": 0, "barrier_standard_error_eV": 0.14, "barrier_standard_error_is": "from the 0.14 eV by which such a contact's cells usually scatter", "chemical_potentials_against_the_elements_eV": {"Ga": -0.45, "As": -0.45, "Ta": -0.53, "Si": -0.89}, "cells": [{"contact_face": "(001)", "contact_strains_percent": [-2.9, -2.9], "area_angstrom2": 80.4, "formula": "As46Ga40Si28Ta57", "electron_barrier_eV": 0.25, "hole_barrier_eV": 0.98, "interface_energy_J_per_m2": 1.36, "rough_electron_barriers_at_the_semiconductors_upper_and_lower_faces_from_the_field_in_its_middle_eV": [0.34, 0.16], "k_mesh": [4, 4, 1], "largest_force_eV_per_angstrom": 0.098, "relaxation_settled": true, "thickest_mixed_layer_angstrom": 0.2, "contact_atoms": 85, "contact_atoms_over_3.6_angstrom_from_the_semiconductors": 64, "structure_from_the_learned_potential": {"lattice_angstrom": [[4.01, 8.019, 0.0], [-8.019, 4.01, 0.0], [1.998, 4.013, 40.892]], "species": ["Ta", "Ta", "Ta", "Ta", "Ta", "Ta", "Ta", "Ta", "Si", "Si", "Si", "Si", "Ta", "Ta", "Ta", "Ta", "Ta", "Ta", "Ta", "Ta", "As", "Ta", "As", "As", "As", "As", "Ga", "Ga", "Ga", "Ga", "Ga", "As", "As", "As", "As", "As", "Ga", "Ga", "Ga", "Ga", "Ga", "As", "As", "As", "As", "As", "Ga", "Ga", "Ga", "Ga", "Ga", "As", "As", "As", "As", "As", "Ga", "Ga", "Ga", "Ga", "Ga", "As", "As", "As", "As", "As", "Ga", "Ga", "Ga", "Ga", "Ga", "As", "As", "As", "As", "As", "Ga", "Ga", "Ga", "Ga", "Ga", "As", "As", "As", "As", "As", "Ga", "Ga", "Ga", "Ga", "Ga", "As", "As", "As", "As", "As", "Ga", "Ga", "Ga", "Ga", "Ga", "As", "As", "As", "As", "As", "As", "Ta", "Ta", "Ta", "Ta", "Ta", "Ta", "Ta", "Ta", "Si", "Si", "Si", "Si", "Ta", "Ta", "Ta", "Ta", "Ta", "Ta", "Ta", "Ta", "Si", "Si", "Si", "Si", "Si", "Si", "Si", "Si", "Ta", "Ta", "Ta", "Ta", "Ta", "Ta", "Ta", "Ta", "Ta", "Ta", "Ta", "Ta", "Si", "Si", "Si", "Si", "Ta", "Ta", "Ta", "Ta", "Ta", "Ta", "Ta", "Ta", "Si", "Si", "Si", "Si", "Si", "Si", "Si", "Si", "Ta", "Ta", "Ta", "Ta"], "cartesian_positions_angstrom": [[1.692, 7.69, -15.665], [-1.693, 4.325, -15.662], [-1.684, 7.696, -15.658], [1.684, 4.316, -15.66], [-4.363, 2.327, -15.618], [0.355, 1.667, -15.616], [-3.676, 10.365, -15.609], [-4.344, 5.657, -15.612], [-0.0, 6.006, -14.644], [-4.009, 8.01, -14.396], [-2.003, 1.997, -14.382], [-6.015, 4.0, -14.343], [-2.224, 9.653, -13.29], [-5.787, 6.366, -13.292], [-0.291, 3.779, -13.266], [-0.34, 0.215, -13.271], [-3.672, 3.777, -13.269], [0.304, 8.229, -13.266], [-2.255, 6.327, -13.249], [2.249, 5.69, -13.248], [-0.001, 6.002, -11.686], [-6.01, 4.001, -11.518], [-3.987, 5.713, -11.39], [-4.024, 10.306, -11.389], [0.073, 2.01, -11.374], [-0.071, 9.999, -11.373], [1.912, 6.031, -10.013], [-1.904, 5.986, -10.007], [-2.002, 1.996, -9.969], [-6.011, 6.108, -9.81], [-2.006, 9.926, -9.804], [1.97, 8.01, -8.57], [-1.973, 4.003, -8.571], [2.011, 4.09, -8.516], [-2.011, 7.929, -8.516], [-6.014, 4.005, -8.472], [-3.959, 4.016, -7.107], [3.957, 8.01, -7.108], [-0.012, 4.004, -7.088], [0.008, 8.02, -7.087], [-4.009, 8.018, -7.071], [-4.006, 2.01, -5.695], [-4.011, 6.008, -5.687], [-4.008, 10.027, -5.687], [-0.003, 1.994, -5.696], [0.0, 6.011, -5.688], [2.005, 6.015, -4.253], [-2.005, 2.005, -4.253], [-2.005, 6.015, -4.253], [-2.005, 10.024, -4.253], [-6.015, 6.015, -4.253], [2.005, 8.019, -2.835], [-2.005, 4.01, -2.835], [-2.005, 8.019, -2.835], [-6.015, 4.01, -2.835], [2.005, 4.01, -2.835], [-4.01, 8.019, -1.418], [4.01, 8.019, -1.418], [0.0, 4.01, -1.418], [0.0, 8.019, -1.418], [-4.01, 4.01, -1.418], [-4.01, 10.024, 0.0], [0.0, 2.005, 0.0], [0.0, 6.015, 0.0], [-4.01, 2.005, 0.0], [-4.01, 6.015, 0.0], [-2.005, 6.015, 1.418], [-2.005, 10.024, 1.418], [-6.015, 6.015, 1.418], [2.005, 6.015, 1.418], [-2.005, 2.005, 1.418], [-2.005, 8.019, 2.835], [-6.015, 4.01, 2.835], [2.005, 4.01, 2.835], [2.005, 8.019, 2.835], [-2.005, 4.01, 2.835], [0.0, 4.01, 4.253], [0.0, 8.019, 4.253], [-4.01, 4.01, 4.253], [-4.01, 8.019, 4.253], [0.0, 0.0, 4.253], [-0.002, 6.014, 5.695], [-3.998, 2.002, 5.678], [-4.012, 6.015, 5.687], [-4.009, 10.023, 5.687], [-0.012, 2.006, 5.678], [-6.032, 6.055, 7.074], [-1.989, 9.988, 7.073], [-2.005, 2.009, 7.1], [2.01, 6.06, 7.102], [-2.013, 5.979, 7.105], [-6.013, 4.01, 8.436], [2.007, 4.056, 8.523], [-2.005, 7.979, 8.527], [-1.988, 3.977, 8.571], [1.986, 8.057, 8.57], [-7.974, 4.007, 9.857], [-4.057, 4.016, 9.864], [-4.011, 8.021, 9.924], [0.028, 4.086, 9.97], [-0.026, 7.951, 9.978], [0.757, 2.013, 11.248], [-0.77, 10.019, 11.256], [-4.097, 10.104, 11.337], [-3.933, 5.94, 11.338], [-0.008, 6.009, 11.676], [-2.008, 2.005, 11.846], [0.331, 8.321, 13.133], [-0.342, 3.698, 13.142], [-0.375, 0.293, 13.15], [-3.646, 3.717, 13.152], [-2.307, 9.66, 13.222], [-5.73, 6.362, 13.223], [-2.262, 6.333, 13.224], [2.244, 5.7, 13.222], [-6.022, 4.004, 14.304], [-4.02, 8.017, 14.353], [-2.012, 2.002, 14.443], [-0.008, 6.013, 14.555], [0.335, 1.67, 15.533], [-4.359, 2.334, 15.534], [1.69, 7.698, 15.557], [-1.704, 4.328, 15.56], [-4.333, 5.663, 15.565], [-3.703, 10.372, 15.566], [1.66, 4.318, 15.602], [-1.677, 7.708, 15.603], [-0.045, 3.517, 17.396], [-2.046, 9.545, 17.396], [3.52, 8.058, 17.394], [-2.5, 6.038, 17.4], [-3.539, 3.964, 17.394], [2.48, 5.983, 17.399], [0.03, 8.506, 17.396], [-5.989, 6.488, 17.395], [-2.013, 2.002, 17.382], [-4.018, 8.017, 17.382], [-0.009, 6.011, 17.398], [-6.023, 4.006, 17.371], [-4.357, 2.326, 19.216], [1.658, 4.33, 19.207], [1.674, 7.681, 19.215], [-4.342, 5.669, 19.209], [-1.69, 4.343, 19.215], [-3.694, 10.364, 19.21], [0.332, 1.677, 19.217], [-1.673, 7.693, 19.208], [-2.012, 2.001, 20.416], [-4.017, 8.016, 20.404], [-0.008, 6.011, 20.407], [-6.022, 4.006, 20.409], [2.339, 5.688, 21.602], [-3.682, 3.683, 21.613], [0.316, 8.351, 21.614], [-5.7, 6.352, 21.601], [-0.33, 3.672, 21.616], [-2.333, 9.68, 21.602], [-2.353, 6.334, 21.602], [-0.341, 0.32, 21.614], [1.97, 7.524, 23.423], [-4.057, 5.536, 23.422], [1.523, 4.044, 23.425], [-0.5, 10.048, 23.422], [-1.539, 7.974, 23.425], [0.484, 1.971, 23.423], [-1.984, 4.497, 23.423], [-3.977, 10.494, 23.422], [-0.007, 6.01, 23.451], [-6.022, 4.005, 23.46], [-2.012, 2.0, 23.433], [-4.017, 8.014, 23.425]]}, "structure_relaxed_in_r2scan": {"lattice_angstrom": [[4.01, 8.019, 0.0], [-8.019, 4.01, 0.0], [1.996, 4.013, 40.953]], "species": ["Ta", "Ta", "Ta", "Ta", "Ta", "Ta", "Ta", "Ta", "Si", "Si", "Si", "Si", "Ta", "Ta", "Ta", "Ta", "Ta", "Ta", "Ta", "Ta", "As", "Ta", "As", "As", "As", "As", "Ga", "Ga", "Ga", "Ga", "Ga", "As", "As", "As", "As", "As", "Ga", "Ga", "Ga", "Ga", "Ga", "As", "As", "As", "As", "As", "Ga", "Ga", "Ga", "Ga", "Ga", "As", "As", "As", "As", "As", "Ga", "Ga", "Ga", "Ga", "Ga", "As", "As", "As", "As", "As", "Ga", "Ga", "Ga", "Ga", "Ga", "As", "As", "As", "As", "As", "Ga", "Ga", "Ga", "Ga", "Ga", "As", "As", "As", "As", "As", "Ga", "Ga", "Ga", "Ga", "Ga", "As", "As", "As", "As", "As", "Ga", "Ga", "Ga", "Ga", "Ga", "As", "As", "As", "As", "As", "As", "Ta", "Ta", "Ta", "Ta", "Ta", "Ta", "Ta", "Ta", "Si", "Si", "Si", "Si", "Ta", "Ta", "Ta", "Ta", "Ta", "Ta", "Ta", "Ta", "Si", "Si", "Si", "Si", "Si", "Si", "Si", "Si", "Ta", "Ta", "Ta", "Ta", "Ta", "Ta", "Ta", "Ta", "Ta", "Ta", "Ta", "Ta", "Si", "Si", "Si", "Si", "Ta", "Ta", "Ta", "Ta", "Ta", "Ta", "Ta", "Ta", "Si", "Si", "Si", "Si", "Si", "Si", "Si", "Si", "Ta", "Ta", "Ta", "Ta"], "cartesian_positions_angstrom": [[1.702, 7.7, -15.651], [-1.698, 4.314, -15.651], [-1.685, 7.69, -15.684], [1.688, 4.323, -15.684], [-4.34, 2.32, -15.615], [0.333, 1.673, -15.615], [-3.674, 10.356, -15.621], [-4.342, 5.668, -15.621], [0.001, 6.007, -14.694], [-4.008, 8.012, -14.406], [-2.004, 1.997, -14.325], [-6.013, 4.002, -14.396], [-2.25, 9.656, -13.264], [-5.765, 6.365, -13.263], [-0.216, 3.78, -13.306], [-0.314, 0.214, -13.248], [-3.692, 3.779, -13.248], [0.22, 8.232, -13.304], [-2.254, 6.332, -13.3], [2.255, 5.684, -13.301], [0.0, 6.005, -11.736], [-6.013, 4.002, -11.52], [-3.946, 5.721, -11.387], [-4.069, 10.3, -11.387], [0.021, 2.024, -11.373], [-0.02, 9.989, -11.372], [1.896, 6.023, -10.003], [-1.893, 5.993, -10.0], [-2.004, 1.999, -9.927], [-6.024, 6.154, -9.868], [-1.995, 9.872, -9.865], [1.965, 8.003, -8.532], [-1.965, 4.014, -8.531], [2.011, 4.084, -8.475], [-2.011, 7.933, -8.473], [-6.014, 4.005, -8.528], [-3.98, 4.018, -7.128], [3.98, 8.005, -7.129], [-0.011, 3.996, -7.066], [0.012, 8.025, -7.066], [-4.01, 8.016, -7.051], [-4.01, 2.022, -5.678], [-4.014, 5.999, -5.672], [-4.005, 10.034, -5.672], [-0.0, 1.981, -5.677], [0.0, 6.011, -5.664], [2.005, 6.015, -4.253], [-2.005, 2.005, -4.253], [-2.005, 6.015, -4.253], [-2.005, 10.024, -4.253], [-6.015, 6.015, -4.253], [2.005, 8.019, -2.835], [-2.005, 4.01, -2.835], [-2.005, 8.019, -2.835], [-6.015, 4.01, -2.835], [2.005, 4.01, -2.835], [-4.01, 8.019, -1.418], [4.01, 8.019, -1.418], [0.0, 4.01, -1.418], [0.0, 8.019, -1.418], [-4.01, 4.01, -1.418], [-4.01, 10.024, 0.0], [0.0, 2.005, 0.0], [0.0, 6.015, 0.0], [-4.01, 2.005, 0.0], [-4.01, 6.015, 0.0], [-2.005, 6.015, 1.418], [-2.005, 10.024, 1.418], [-6.015, 6.015, 1.418], [2.005, 6.015, 1.418], [-2.005, 2.005, 1.418], [-2.005, 8.019, 2.835], [-6.015, 4.01, 2.835], [2.005, 4.01, 2.835], [2.005, 8.019, 2.835], [-2.005, 4.01, 2.835], [0.0, 4.01, 4.253], [0.0, 8.019, 4.253], [-4.01, 4.01, 4.253], [-4.01, 8.019, 4.253], [0.0, 0.0, 4.253], [-0.001, 6.014, 5.67], [-4.0, 2.005, 5.659], [-4.018, 6.014, 5.669], [-4.002, 10.024, 5.669], [-0.011, 2.005, 5.659], [-6.036, 6.039, 7.077], [-1.985, 9.996, 7.078], [-2.006, 2.003, 7.084], [2.012, 6.056, 7.085], [-2.014, 5.974, 7.086], [-6.016, 4.008, 8.453], [1.978, 4.059, 8.484], [-1.976, 7.968, 8.489], [-2.009, 3.974, 8.531], [2.005, 8.053, 8.532], [-7.994, 4.013, 9.896], [-4.039, 4.003, 9.896], [-4.01, 8.018, 9.846], [-0.002, 4.09, 9.964], [0.002, 7.942, 9.975], [0.814, 2.035, 11.199], [-0.829, 9.996, 11.2], [-4.147, 10.042, 11.316], [-3.886, 5.992, 11.316], [-0.004, 6.006, 11.724], [-2.011, 2.001, 11.798], [0.304, 8.327, 13.129], [-0.319, 3.69, 13.136], [-0.36, 0.347, 13.105], [-3.662, 3.654, 13.106], [-2.306, 9.687, 13.195], [-5.726, 6.342, 13.195], [-2.276, 6.246, 13.285], [2.265, 5.776, 13.287], [-6.022, 4.005, 14.309], [-4.017, 8.015, 14.316], [-2.013, 1.999, 14.408], [-0.007, 6.011, 14.577], [0.334, 1.663, 15.525], [-4.359, 2.337, 15.525], [1.688, 7.702, 15.55], [-1.702, 4.318, 15.551], [-4.343, 5.667, 15.554], [-3.69, 10.363, 15.554], [1.67, 4.317, 15.58], [-1.684, 7.702, 15.581], [-0.046, 3.516, 17.396], [-2.049, 9.544, 17.392], [3.527, 8.056, 17.391], [-2.502, 6.042, 17.398], [-3.542, 3.964, 17.391], [2.487, 5.977, 17.397], [0.032, 8.504, 17.395], [-5.985, 6.485, 17.391], [-2.012, 2.0, 17.375], [-4.017, 8.015, 17.401], [-0.007, 6.01, 17.41], [-6.022, 4.005, 17.39], [-4.358, 2.315, 19.232], [1.658, 4.322, 19.223], [1.683, 7.677, 19.224], [-4.337, 5.669, 19.235], [-1.698, 4.342, 19.224], [-3.698, 10.36, 19.235], [0.334, 1.684, 19.232], [-1.673, 7.698, 19.223], [-2.012, 2.0, 20.448], [-4.017, 8.014, 20.44], [-0.008, 6.01, 20.416], [-6.022, 4.005, 20.428], [2.335, 5.689, 21.637], [-3.68, 3.689, 21.643], [0.305, 8.349, 21.641], [-5.703, 6.349, 21.638], [-0.32, 3.67, 21.641], [-2.331, 9.68, 21.638], [-2.35, 6.33, 21.638], [-0.345, 0.311, 21.643], [1.959, 7.524, 23.47], [-4.054, 5.539, 23.475], [1.527, 4.048, 23.48], [-0.5, 10.046, 23.468], [-1.542, 7.972, 23.481], [0.485, 1.973, 23.468], [-1.974, 4.495, 23.47], [-3.981, 10.49, 23.475], [-0.007, 6.01, 23.474], [-6.022, 4.005, 23.477], [-2.012, 2.0, 23.442], [-4.017, 8.014, 23.456]]}}], "notes_on_the_results": {"notes": ["in cell 1 the two interfaces together are rich in the semiconductor's anions, as the search could choose among a face's endings and add atoms; a real contact with fewer to draw on could have another barrier", "the chemical potentials given are in the middle of the range that the two crystals allow; the search could add or remove atoms at those, as if from a reservoir, and the interface energy includes what that gained; had the two crystals been their only source, with pure elements left over, the same cells would give about 2.2 J/m², or less if those elements reacted in turn", "at electron barriers under 0.23 eV the Fermi level is inside r²SCAN's own conduction band, whose electrons may hold the barrier up", "the calculated gap is 0.2 to 0.4 eV narrower than the measured one"]}, "run_times": ["structure search with the learned potential PET-MAD (171 atoms): 858 s on 16 vCPUs (AMD EPYC).", "r²SCAN relaxation in our DFT code (171 atoms): 358 s on 16 vCPUs (AMD EPYC).", "r²SCAN single point in our DFT code (171 atoms): 307 s on 60 vCPUs (AMD EPYC)."]}